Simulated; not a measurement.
{"formula": "SrPbO3", "space_group": "Pnma", "property": "relaxed structure and ground state", "method": {"name": "PBEsol", "program": "dft", "in_general": "The crystal is relaxed with density functional theory in a plane-wave PAW code, using PBEsol, a GGA functional, with spin. DFT starts from a learned potential's guess (PET-MAD or PET-OMat) where that lies near the starting structure, and from the starting structure too where the guess goes far. A few collinear magnetic orders are tried wherever a moment survives, and the relaxation keeps the starting symmetry unless such an order lowers it. All this is at 0 K, for perfectly ordered crystals, without zero-point energy, spin–orbit coupling, a Hubbard U or long-range dispersion forces."}, "values": {"volume_Å3_per_atom": 14.69, "density_g_per_cm3": 7.75, "formation_energy_eV_per_atom": -1.801, "band_gap_eV": 0.9, "least_direct_gap_eV": 0.9, "magnetic_order": "none"}, "structure": {"cell": {"a": 6.018, "b": 8.335, "c": 5.858}, "sites": [["Sr", "4c", 0.0519, 0.25, 0.4857], ["Pb", "4a", 0, 0, 0], ["O", "4c", 0.4593, 0.25, 0.6028], ["O", "8d", 0.2035, 0.5542, 0.7001]], "relaxed_in": "PBEsol", "starting_structure": "a measured one from the Crystallography Open Database", "before_relaxation": {"space_group": "Pnma", "cell": {"a": 5.964, "b": 8.32, "c": 5.86}, "sites": [["Sr", "4c", 0.0453, 0.25, 0.4879], ["Pb", "4a", 0, 0, 0], ["O", "4c", 0.4654, 0.25, 0.6129], ["O", "8d", 0.204, 0.553, 0.7046]]}}, "measured": ["Measured at an unlisted temperature: a = 5.964 Å, b = 8.320 Å and c = 5.860 Å (Zeitschrift für Naturforschung B 30, 277, 1975; COD 2002889). The relaxed volume is 1.1% larger. In the measured cell, the relaxed fractional coordinates put every atom within 0.07 Å of its measured place."], "notes_on_the_results": {"notes": ["Relaxed SrPbO₃: space group Pnma, 20 atoms in the primitive cell, 14.69 Å³ per atom, 7.75 g/cm³", "Neighbours: Sr has 8 O at 2.47 to 2.97 Å [1 more O at 3.49 Å]. Pb has 6 O (4 at 2.18 and 2 at 2.19 Å) [PbO₆ octahedron]. O1 has 2 Pb at 2.18 Å (145° apart) and 2 Sr at 2.47 and 2.55 Å. O2 has 2 Pb at 2.18 and 2.19 Å (148° apart) and 3 Sr (1 at 2.49, 1 at 2.76 and 1 at 2.97 Å). The shortest Sr–Pb distance is 3.41 Å.", "Formation energy: −1.801 eV per atom, from fcc Sr (space group Fm-3m), fcc Pb (space group Fm-3m) and O₂ molecules.", "Magnetism: no moments survive from a start with parallel spins.", "Band gap (PBEsol): 0.90 eV, direct, at Γ."]}, "run_times": {"this_calculation": ["PBEsol single point, 2 runs (20 atoms): 13 s (144 k-points) and 16 s (36 k-points, spin-polarised) on 4 vCPUs (Intel Xeon).", "PBEsol relaxation (20 atoms, 72 k-points, 6 steps): 9 s on 16 vCPUs (AMD EPYC).", "PBEsol single point with band energies (20 atoms, 90 k-points, bands at 107 k-points): 9 s on 16 vCPUs (AMD EPYC).", "PBEsol single point with band energies (20 atoms, 90 k-points, bands at 15 k-points): 13 s on 4 vCPUs (Intel Xeon).", "Together these used 7.6 vCPU-minutes."]}}